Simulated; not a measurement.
{"material": "amorphous Ga₀.₈Si₀.₂O₁.₃₇N₀.₁₅ on GaN", "family": "amorphous insulators on GaN and silicon carbide", "design": {"channel": "GaN", "host": "Ga", "guest": "Si", "share": 0.2, "nitrogen": 0.1}, "what": "one periodic stack of amorphous Ga₀.₈Si₀.₂O₁.₃₇N₀.₁₅ and GaN(0001), with two interfaces", "formula": "Ga160H18N128O77Si10", "method": "Quenched from the melt with the learned potential PET-MAD, and partly relaxed in r²SCAN with the channel's inner planes held. The barriers use this stack's line-up, HSE06 edges for the channel, and dielectric-dependent PBE0 edges for the vibrating glass. The channel is two mirrored halves, whose backs are capped with hydrogen and face each other across a gap.", "check_against_measurements": {"summary": "Barriers for holes were compared with 18 photoemission values from three groups, mostly of simple oxides on GaN. A change of insulator within one group's values was 0.63 eV off, against 1.03 eV for predicting no change, but among the metal oxides alone it was hardly better than predicting no change. Barriers for electrons failed the same check (1.6 eV off, no better than no change), and oxynitrides, the interface's own dipole and the other properties are unchecked.", "properties": {"barrier for holes": {"bar": "missed, with an error in a change of 0.63 eV, where 0.5 was allowed and predicting no change gives 1.03", "least_change_taken_as_resolved": "0.65 eV"}}, "failed": {"barrier for electrons": "an error in a change of 1.63 eV, against a bar of 0.50 and 1.60 for predicting no change"}}, "known_limit": "Against 12 measured cases on GaN and SiC, ten of this method's conduction edges were within about 0.8 eV, as often high as low. MgO's was about 3 eV too low, and that of an oxide of Al and Ti 1.5 eV too high. So a change in the barrier for electrons between insulators was no better than predicting none.", "caveats": ["By our own rule, a cell is partly crystallised if its cations' strongest Bragg peak is over half a perfect crystal's. Glassy ones have 0.15 to 0.4 of it, and some lie between.", "The hybrid's gaps of these glasses can miss those of real films by about 2 eV either way. Silica's is 9.9 eV against a measured 8.9 (Afanas'ev and Stesmans, 2000), and MgO's barriers on GaN are 2.3 eV for holes and 0.1 for electrons, against a measured 1.2 and 2.8 (Supardan and colleagues, 2019)."], "against_photoemission": "This very pair wasn't compared. In the check's Ga₂O₃ on GaN, the insulator's conduction edge over the channel's valence edge is 0.38 eV below one group's measured value, and the barrier for holes is within 0.1 eV of one group's measured value. Nitrogen moves the valence edge, and this design may miss by another amount.", "quench_ps": 13.8, "partly_crystallised": false, "strongest_bragg_peak_of_the_cations": 0.195, "barriers_ev": {"electrons": 1.479, "holes": 0.472}, "r2scan_gap_at_one_k_point_ev": 1.356, "largest_force_left_ev_angstrom": 0.116, "structure_from_learned_potential": {"lattice_angstrom": [[9.567, 5.524, 0.0], [-9.567, 5.524, 0.0], [0.0, 0.0, 47.199]], "sites_fractional": [["Ga", 0.0012, 0.5014, 0.5944], ["Ga", 0.1747, 0.837, 0.5933], ["Ga", 0.0058, 0.0101, 0.5939], ["Ga", 0.1717, 0.3361, 0.5955], ["Ga", 0.3405, 0.6702, 0.5938], ["Ga", 0.3358, 0.1698, 0.5954], ["Ga", 0.508, 0.5023, 0.5964], ["Ga", 0.6753, 0.8372, 0.5928], ["Ga", 0.5022, 0.0026, 0.5954], ["Ga", 0.6696, 0.3418, 0.593], ["Ga", 0.8434, 0.6729, 0.5952], ["Ga", 0.8351, 0.1698, 0.5931], ["N", 0.1717, 0.667, 0.581], ["N", 0.3376, 0.0041, 0.5809], ["N", 0.1716, 0.1722, 0.5804], ["N", 0.3404, 0.5033, 0.5824], ["N", 0.5066, 0.8371, 0.5809], ["N", 0.5014, 0.3371, 0.5808], ["N", 0.6736, 0.6674, 0.5812], ["N", 0.8366, 0.0045, 0.5797], ["N", 0.6665, 0.1702, 0.5814], ["N", 0.8394, 0.507, 0.5799], ["N", 0.0088, 0.8415, 0.5812], ["N", 0.0058, 0.3375, 0.5811], ["Ga", 0.167, 0.6662, 0.5394], ["Ga", 0.3341, 0.0011, 0.5396], ["Ga", 0.1675, 0.1674, 0.5395], ["Ga", 0.3344, 0.5, 0.5401], ["Ga", 0.5009, 0.8342, 0.5394], ["Ga", 0.4997, 0.3339, 0.5396], ["Ga", 0.6674, 0.6658, 0.5397], ["Ga", 0.8338, 0.0006, 0.5389], ["Ga", 0.6661, 0.1668, 0.5397], ["Ga", 0.8343, 0.5014, 0.5391], ["Ga", 0.001, 0.8344, 0.5396], ["Ga", 0.0014, 0.3342, 0.5397], ["N", 0.0, 0.5, 0.5259], ["N", 0.1667, 0.8333, 0.5259], ["N", 0.0, 0.0, 0.5259], ["N", 0.1667, 0.3333, 0.5259], ["N", 0.3333, 0.6667, 0.5259], ["N", 0.3333, 0.1667, 0.5259], ["N", 0.5, 0.5, 0.5259], ["N", 0.6667, 0.8333, 0.5259], ["N", 0.5, 0.0, 0.5259], ["N", 0.6667, 0.3333, 0.5259], ["N", 0.8333, 0.6667, 0.5259], ["N", 0.8333, 0.1667, 0.5259], ["Ga", 0.0, 0.5, 0.4844], ["Ga", 0.1667, 0.8333, 0.4844], ["Ga", 0.0, 0.0, 0.4844], ["Ga", 0.1667, 0.3333, 0.4844], ["Ga", 0.3333, 0.6667, 0.4844], ["Ga", 0.3333, 0.1667, 0.4844], ["Ga", 0.5, 0.5, 0.4844], ["Ga", 0.6667, 0.8333, 0.4844], ["Ga", 0.5, 0.0, 0.4844], ["Ga", 0.6667, 0.3333, 0.4844], ["Ga", 0.8333, 0.6667, 0.4844], ["Ga", 0.8333, 0.1667, 0.4844], ["N", 0.1667, 0.6667, 0.4708], ["N", 0.3333, 1.0, 0.4708], ["N", 0.1667, 0.1667, 0.4708], ["N", 0.3333, 0.5, 0.4708], ["N", 0.5, 0.8333, 0.4708], ["N", 0.5, 0.3333, 0.4708], ["N", 0.6667, 0.6667, 0.4708], ["N", 0.8333, 1.0, 0.4708], ["N", 0.6667, 0.1667, 0.4708], ["N", 0.8333, 0.5, 0.4708], ["N", 0.0, 0.8333, 0.4708], ["N", 1.0, 0.3333, 0.4708], ["Ga", 0.1667, 0.6667, 0.4294], ["Ga", 0.3333, 1.0, 0.4294], ["Ga", 0.1667, 0.1667, 0.4294], ["Ga", 0.3333, 0.5, 0.4294], ["Ga", 0.5, 0.8333, 0.4294], ["Ga", 0.5, 0.3333, 0.4294], ["Ga", 0.6667, 0.6667, 0.4294], ["Ga", 0.8333, 1.0, 0.4294], ["Ga", 0.6667, 0.1667, 0.4294], ["Ga", 0.8333, 0.5, 0.4294], ["Ga", 0.0, 0.8333, 0.4294], ["Ga", 1.0, 0.3333, 0.4294], ["N", 0.0, 0.5, 0.4158], ["N", 0.1667, 0.8333, 0.4158], ["N", 0.0, 0.0, 0.4158], ["N", 0.1667, 0.3333, 0.4158], ["N", 0.3333, 0.6667, 0.4158], ["N", 0.3333, 0.1667, 0.4158], ["N", 0.5, 0.5, 0.4158], ["N", 0.6667, 0.8333, 0.4158], ["N", 0.5, 0.0, 0.4158], ["N", 0.6667, 0.3333, 0.4158], ["N", 0.8333, 0.6667, 0.4158], ["N", 0.8333, 0.1667, 0.4158], ["Ga", 0.0, 0.5, 0.3743], ["Ga", 0.1667, 0.8333, 0.3743], ["Ga", 0.0, 0.0, 0.3743], ["Ga", 0.1667, 0.3333, 0.3743], ["Ga", 0.3333, 0.6667, 0.3743], ["Ga", 0.3333, 0.1667, 0.3743], ["Ga", 0.5, 0.5, 0.3743], ["Ga", 0.6667, 0.8333, 0.3743], ["Ga", 0.5, 0.0, 0.3743], ["Ga", 0.6667, 0.3333, 0.3743], ["Ga", 0.8333, 0.6667, 0.3743], ["Ga", 0.8333, 0.1667, 0.3743], ["N", 0.1667, 0.6667, 0.3608], ["N", 0.3333, 1.0, 0.3608], ["N", 0.1667, 0.1667, 0.3608], ["N", 0.3333, 0.5, 0.3608], ["N", 0.5, 0.8333, 0.3608], ["N", 0.5, 0.3333, 0.3608], ["N", 0.6667, 0.6667, 0.3608], ["N", 0.8333, 1.0, 0.3608], ["N", 0.6667, 0.1667, 0.3608], ["N", 0.8333, 0.5, 0.3608], ["N", 0.0, 0.8333, 0.3608], ["N", 1.0, 0.3333, 0.3608], ["H", 0.3333, 1.0, 0.3392], ["H", 0.1667, 0.1667, 0.3392], ["H", 0.3333, 0.5, 0.3392], ["H", 0.5, 0.8333, 0.3392], ["H", 0.6667, 0.6667, 0.3392], ["H", 0.6667, 0.1667, 0.3392], ["H", 0.8333, 0.5, 0.3392], ["H", 0.0, 0.8333, 0.3392], ["H", 1.0, 0.3333, 0.3392], ["Ga", 0.9953, 0.5018, 0.999], ["Ga", 0.1657, 0.8334, 0.9999], ["Ga", 0.9977, 0.0015, 0.0008], ["Ga", 0.1662, 0.3366, 0.0], ["Ga", 0.336, 0.6687, 0.0028], ["Ga", 0.3285, 0.1656, 0.999], ["Ga", 0.4987, 0.4955, 0.0007], ["Ga", 0.6604, 0.8329, 0.9994], ["Ga", 0.496, 0.0016, 0.0007], ["Ga", 0.6635, 0.3316, 0.0074], ["Ga", 0.8256, 0.6658, 0.9975], ["Ga", 0.8287, 0.165, 0.0002], ["N", 0.1654, 0.6678, 0.0138], ["N", 0.3289, 0.0012, 0.0136], ["N", 0.1645, 0.1687, 0.014], ["N", 0.3343, 0.4984, 0.0143], ["N", 0.4993, 0.8372, 0.0148], ["N", 0.4948, 0.3274, 0.0147], ["N", 0.6627, 0.6665, 0.0126], ["N", 0.8291, 0.998, 0.0133], ["N", 0.6668, 0.1672, 0.0148], ["N", 0.8289, 0.5023, 0.0133], ["N", 0.9948, 0.8302, 0.012], ["N", 0.996, 0.3334, 0.013], ["Ga", 0.1666, 0.6672, 0.055], ["Ga", 0.3327, 0.0004, 0.0549], ["Ga", 0.1667, 0.1672, 0.055], ["Ga", 0.3332, 0.4992, 0.0554], ["Ga", 0.5004, 0.8339, 0.0555], ["Ga", 0.4974, 0.3321, 0.0562], ["Ga", 0.6667, 0.6671, 0.0545], ["Ga", 0.8328, 0.9995, 0.0549], ["Ga", 0.6671, 0.1652, 0.0563], ["Ga", 0.835, 0.5023, 0.0555], ["Ga", 0.9994, 0.8328, 0.0544], ["Ga", 0.9998, 0.3334, 0.0546], ["N", 0.0, 0.5, 0.0686], ["N", 0.1667, 0.8333, 0.0686], ["N", 0.0, 0.0, 0.0686], ["N", 0.1667, 0.3333, 0.0686], ["N", 0.3333, 0.6667, 0.0686], ["N", 0.3333, 0.1667, 0.0686], ["N", 0.5, 0.5, 0.0686], ["N", 0.6667, 0.8333, 0.0686], ["N", 0.5, 0.0, 0.0686], ["N", 0.6667, 0.3333, 0.0686], ["N", 0.8333, 0.6667, 0.0686], ["N", 0.8333, 0.1667, 0.0686], ["Ga", 0.0, 0.5, 0.1101], ["Ga", 0.1667, 0.8333, 0.1101], ["Ga", 0.0, 0.0, 0.1101], ["Ga", 0.1667, 0.3333, 0.1101], ["Ga", 0.3333, 0.6667, 0.1101], ["Ga", 0.3333, 0.1667, 0.1101], ["Ga", 0.5, 0.5, 0.1101], ["Ga", 0.6667, 0.8333, 0.1101], ["Ga", 0.5, 0.0, 0.1101], ["Ga", 0.6667, 0.3333, 0.1101], ["Ga", 0.8333, 0.6667, 0.1101], ["Ga", 0.8333, 0.1667, 0.1101], ["N", 0.1667, 0.6667, 0.1236], ["N", 0.3333, 1.0, 0.1236], ["N", 0.1667, 0.1667, 0.1236], ["N", 0.3333, 0.5, 0.1236], ["N", 0.5, 0.8333, 0.1236], ["N", 0.5, 0.3333, 0.1236], ["N", 0.6667, 0.6667, 0.1236], ["N", 0.8333, 1.0, 0.1236], ["N", 0.6667, 0.1667, 0.1236], ["N", 0.8333, 0.5, 0.1236], ["N", 0.0, 0.8333, 0.1236], ["N", 1.0, 0.3333, 0.1236], ["Ga", 0.1667, 0.6667, 0.1651], ["Ga", 0.3333, 1.0, 0.1651], ["Ga", 0.1667, 0.1667, 0.1651], ["Ga", 0.3333, 0.5, 0.1651], ["Ga", 0.5, 0.8333, 0.1651], ["Ga", 0.5, 0.3333, 0.1651], ["Ga", 0.6667, 0.6667, 0.1651], ["Ga", 0.8333, 1.0, 0.1651], ["Ga", 0.6667, 0.1667, 0.1651], ["Ga", 0.8333, 0.5, 0.1651], ["Ga", 0.0, 0.8333, 0.1651], ["Ga", 1.0, 0.3333, 0.1651], ["N", 0.0, 0.5, 0.1786], ["N", 0.1667, 0.8333, 0.1786], ["N", 0.0, 0.0, 0.1786], ["N", 0.1667, 0.3333, 0.1786], ["N", 0.3333, 0.6667, 0.1786], ["N", 0.3333, 0.1667, 0.1786], ["N", 0.5, 0.5, 0.1786], ["N", 0.6667, 0.8333, 0.1786], ["N", 0.5, 0.0, 0.1786], ["N", 0.6667, 0.3333, 0.1786], ["N", 0.8333, 0.6667, 0.1786], ["N", 0.8333, 0.1667, 0.1786], ["Ga", 0.0, 0.5, 0.2201], ["Ga", 0.1667, 0.8333, 0.2201], ["Ga", 0.0, 0.0, 0.2201], ["Ga", 0.1667, 0.3333, 0.2201], ["Ga", 0.3333, 0.6667, 0.2201], ["Ga", 0.3333, 0.1667, 0.2201], ["Ga", 0.5, 0.5, 0.2201], ["Ga", 0.6667, 0.8333, 0.2201], ["Ga", 0.5, 0.0, 0.2201], ["Ga", 0.6667, 0.3333, 0.2201], ["Ga", 0.8333, 0.6667, 0.2201], ["Ga", 0.8333, 0.1667, 0.2201], ["N", 0.1667, 0.6667, 0.2337], ["N", 0.3333, 1.0, 0.2337], ["N", 0.1667, 0.1667, 0.2337], ["N", 0.3333, 0.5, 0.2337], ["N", 0.5, 0.8333, 0.2337], ["N", 0.5, 0.3333, 0.2337], ["N", 0.6667, 0.6667, 0.2337], ["N", 0.8333, 1.0, 0.2337], ["N", 0.6667, 0.1667, 0.2337], ["N", 0.8333, 0.5, 0.2337], ["N", 0.0, 0.8333, 0.2337], ["N", 1.0, 0.3333, 0.2337], ["H", 0.3333, 1.0, 0.2553], ["H", 0.1667, 0.1667, 0.2553], ["H", 0.3333, 0.5, 0.2553], ["H", 0.5, 0.8333, 0.2553], ["H", 0.6667, 0.6667, 0.2553], ["H", 0.6667, 0.1667, 0.2553], ["H", 0.8333, 0.5, 0.2553], ["H", 0.0, 0.8333, 0.2553], ["H", 1.0, 0.3333, 0.2553], ["O", 0.4518, 0.7343, 0.8657], ["O", 0.4973, 0.4403, 0.7983], ["O", 0.3912, 0.1093, 0.7077], ["O", 0.2619, 0.7832, 0.7369], ["Ga", 0.4817, 0.7171, 0.9356], ["O", 0.4363, 0.6576, 0.7572], ["Ga", 0.7242, 0.5009, 0.7293], ["N", 0.1655, 0.348, 0.9586], ["O", 0.593, 0.2097, 0.8899], ["O", 0.8927, 0.7198, 0.6342], ["Ga", 0.2217, 0.7953, 0.9288], ["O", 0.977, 0.2884, 0.7305], ["N", 0.1983, 0.739, 0.8619], ["O", 0.6935, 0.3836, 0.631], ["Ga", 0.1592, 0.0141, 0.9436], ["Ga", 0.0004, 0.4294, 0.707], ["Ga", 0.158, 0.6816, 0.8234], ["O", 0.408, 0.1208, 0.7925], ["Ga", 0.3326, 0.3514, 0.9415], ["O", 0.3713, 0.697, 0.635], ["O", 0.3395, 0.6561, 0.9641], ["O", 0.0105, 0.0247, 0.9613], ["Ga", 0.3816, 0.2606, 0.8099], ["O", 0.1759, 0.9769, 0.8442], ["N", 0.4806, 0.561, 0.9179], ["Ga", 0.5257, 0.6781, 0.6495], ["O", 0.4691, 0.0132, 0.8486], ["Ga", 0.4017, 0.5503, 0.8813], ["O", 0.9937, 0.1595, 0.9098], ["O", 0.7199, 0.2855, 0.7872], ["O", 0.6585, 0.1387, 0.7412], ["N", 0.9547, 0.402, 0.8899], ["Ga", 0.9114, 0.5846, 0.9365], ["O", 0.7516, 0.5685, 0.6862], ["O", 0.5752, 0.3237, 0.7286], ["O", 0.4564, 0.2383, 0.8437], ["O", 0.0882, 0.1696, 0.8632], ["Si", 0.784, 0.8272, 0.8066], ["O", 0.6838, 0.8955, 0.7276], ["O", 0.9857, 0.031, 0.6323], ["O", 0.5034, 0.4463, 0.963], ["Ga", 0.1195, 0.5763, 0.8846], ["Ga", 0.7138, 0.0054, 0.7607], ["O", 0.8172, 0.1401, 0.9599], ["O", 0.5971, 0.0093, 0.6881], ["Ga", 0.9929, 0.179, 0.9472], ["O", 0.2418, 0.6427, 0.9176], ["O", 0.4341, 0.3445, 0.6821], ["O", 0.3054, 0.1742, 0.9597], ["O", 0.4412, 0.4968, 0.8473], ["Ga", 0.3977, 0.8628, 0.8777], ["Si", 0.4212, 0.2656, 0.714], ["Ga", 0.1104, 0.8443, 0.8765], ["O", 0.0103, 0.3386, 0.8292], ["O", 0.5298, 0.9412, 0.7784], ["O", 0.6368, 0.8356, 0.9605], ["O", 0.9872, 0.4424, 0.7836], ["Ga", 0.3206, 0.9871, 0.8215], ["Ga", 0.9913, 0.2038, 0.6537], ["O", 0.8363, 0.1868, 0.6317], ["O", 0.1703, 0.3253, 0.6349], ["O", 0.858, 0.694, 0.732], ["O", 0.6717, 0.2909, 0.6785], ["Si", 0.6665, 0.9174, 0.6933], ["Ga", 0.9926, 0.0285, 0.7022], ["Ga", 0.6276, 0.7282, 0.7473], ["Ga", 0.0723, 0.0598, 0.8302], ["Ga", 0.5585, 0.1286, 0.7744], ["O", 0.2439, 0.8331, 0.7989], ["O", 0.1776, 0.8691, 0.9601], ["Ga", 0.3473, 0.7673, 0.7698], ["O", 0.5192, 0.5162, 0.637], ["O", 0.342, 0.1775, 0.6335], ["O", 0.7478, 0.8563, 0.7746], ["O", 0.8292, 0.9978, 0.6803], ["O", 0.3078, 0.9285, 0.902], ["Ga", 0.861, 0.8669, 0.6496], ["O", 0.5767, 0.7532, 0.6841], ["O", 0.866, 0.7369, 0.8067], ["N", 0.2785, 0.6214, 0.8065], ["O", 0.939, 0.8518, 0.6847], ["O", 0.1075, 0.9964, 0.9049], ["Ga", 0.1612, 0.5148, 0.9479], ["Ga", 0.0359, 0.3147, 0.8668], ["Ga", 0.1374, 0.4323, 0.7982], ["O", 0.3249, 0.3024, 0.7335], ["O", 0.0259, 0.0465, 0.7387], ["O", 0.7995, 0.6421, 0.958], ["Ga", 0.8547, 0.3109, 0.7568], ["O", 0.8747, 0.1519, 0.7746], ["Ga", 0.3871, 0.4651, 0.7542], ["N", 0.0051, 0.5227, 0.96], ["O", 0.9277, 0.7491, 0.8626], ["O", 0.6891, 0.8185, 0.632], ["O", 0.2017, 0.3679, 0.7699], ["Ga", 0.635, 0.5429, 0.9331], ["O", 0.32, 0.809, 0.6806], ["O", 0.2732, 0.2671, 0.9069], ["O", 0.7033, 0.5301, 0.8398], ["O", 0.9449, 0.323, 0.6748], ["O", 0.1977, 0.1949, 0.8079], ["O", 0.9537, 0.5703, 0.8277], ["N", 0.0431, 0.6819, 0.6907], ["Si", 0.559, 0.1877, 0.856], ["Si", 0.3462, 0.8293, 0.6472], ["Ga", 0.6109, 0.4152, 0.6628], ["O", 0.8862, 0.9702, 0.8232], ["Ga", 0.8599, 0.3681, 0.8154], ["O", 0.9767, 0.5035, 0.6334], ["Ga", 0.7715, 0.3577, 0.8883], ["O", 0.7258, 0.2815, 0.8457], ["O", 0.2109, 0.4678, 0.8769], ["O", 0.8598, 0.4399, 0.7295], ["Ga", 0.5784, 0.1473, 0.705], ["Si", 0.2073, 0.7144, 0.7058], ["O", 0.1853, 0.5586, 0.7059], ["O", 0.7457, 0.4787, 0.9153], ["Si", 0.5742, 0.5419, 0.8259], ["O", 0.5302, 0.8808, 0.915], ["Ga", 0.4429, 0.6824, 0.8277], ["Ga", 0.6343, 0.9978, 0.9448], ["Si", 0.868, 0.6533, 0.8351], ["Ga", 0.2715, 0.2549, 0.6563], ["N", 0.6218, 0.712, 0.8199], ["Ga", 0.8101, 0.3236, 0.6511], ["O", 0.4688, 0.9692, 0.6337], ["O", 0.5854, 0.5507, 0.7431], ["Si", 0.1225, 0.1479, 0.8957], ["O", 0.0429, 0.7139, 0.9121], ["O", 0.1944, 0.8019, 0.633], ["Ga", 0.0217, 0.67, 0.6506], ["O", 0.1124, 0.1762, 0.6795], ["Ga", 0.0489, 0.2062, 0.7537], ["Si", 0.9032, 0.7009, 0.6994], ["O", 0.5152, 0.0348, 0.9634]]}, "structure_after_r2scan": {"lattice_angstrom": [[9.567, 5.524, 0.0], [-9.567, 5.524, 0.0], [0.0, 0.0, 47.199]], "sites_fractional": [["Ga", 0.9993, 0.4986, 0.5946], ["Ga", 0.1726, 0.8344, 0.5936], ["Ga", 0.0034, 0.0064, 0.5941], ["Ga", 0.1694, 0.333, 0.5959], ["Ga", 0.3383, 0.6677, 0.5937], ["Ga", 0.3337, 0.1673, 0.5955], ["Ga", 0.5053, 0.4994, 0.5963], ["Ga", 0.6732, 0.8345, 0.593], ["Ga", 0.5, 0.9995, 0.5956], ["Ga", 0.6677, 0.3393, 0.5935], ["Ga", 0.8409, 0.6699, 0.5953], ["Ga", 0.8331, 0.1668, 0.593], ["N", 0.1697, 0.6649, 0.5809], ["N", 0.3357, 0.0016, 0.581], ["N", 0.1692, 0.1693, 0.5805], ["N", 0.3377, 0.5006, 0.5823], ["N", 0.5049, 0.8348, 0.5808], ["N", 0.4999, 0.3346, 0.5809], ["N", 0.6717, 0.6649, 0.5811], ["N", 0.8347, 0.0017, 0.5797], ["N", 0.6645, 0.1679, 0.5815], ["N", 0.8373, 0.5044, 0.58], ["N", 0.007, 0.8388, 0.5813], ["N", 0.004, 0.3351, 0.5811], ["Ga", 0.1667, 0.6659, 0.5395], ["Ga", 0.3338, 0.0008, 0.5398], ["Ga", 0.1672, 0.1671, 0.5397], ["Ga", 0.334, 0.4995, 0.5402], ["Ga", 0.5009, 0.8341, 0.5395], ["Ga", 0.4996, 0.3337, 0.5398], ["Ga", 0.6673, 0.6655, 0.5398], ["Ga", 0.8336, 0.0002, 0.539], ["Ga", 0.6657, 0.1665, 0.5399], ["Ga", 0.834, 0.5011, 0.5393], ["Ga", 0.0008, 0.8342, 0.5398], ["Ga", 0.0013, 0.3341, 0.5398], ["N", 0.0, 0.5, 0.5259], ["N", 0.1667, 0.8333, 0.5259], ["N", 0.0, 0.0, 0.5259], ["N", 0.1667, 0.3333, 0.5259], ["N", 0.3333, 0.6667, 0.5259], ["N", 0.3333, 0.1667, 0.5259], ["N", 0.5, 0.5, 0.5259], ["N", 0.6667, 0.8333, 0.5259], ["N", 0.5, 0.0, 0.5259], ["N", 0.6667, 0.3333, 0.5259], ["N", 0.8333, 0.6667, 0.5259], ["N", 0.8333, 0.1667, 0.5259], ["Ga", 0.0, 0.5, 0.4844], ["Ga", 0.1667, 0.8333, 0.4844], ["Ga", 0.0, 0.0, 0.4844], ["Ga", 0.1667, 0.3333, 0.4844], ["Ga", 0.3333, 0.6667, 0.4844], ["Ga", 0.3333, 0.1667, 0.4844], ["Ga", 0.5, 0.5, 0.4844], ["Ga", 0.6667, 0.8333, 0.4844], ["Ga", 0.5, 0.0, 0.4844], ["Ga", 0.6667, 0.3333, 0.4844], ["Ga", 0.8333, 0.6667, 0.4844], ["Ga", 0.8333, 0.1667, 0.4844], ["N", 0.1667, 0.6667, 0.4708], ["N", 0.3333, 1.0, 0.4708], ["N", 0.1667, 0.1667, 0.4708], ["N", 0.3333, 0.5, 0.4708], ["N", 0.5, 0.8333, 0.4708], ["N", 0.5, 0.3333, 0.4708], ["N", 0.6667, 0.6667, 0.4708], ["N", 0.8333, 1.0, 0.4708], ["N", 0.6667, 0.1667, 0.4708], ["N", 0.8333, 0.5, 0.4708], ["N", 0.0, 0.8333, 0.4708], ["N", 1.0, 0.3333, 0.4708], ["Ga", 0.1667, 0.6667, 0.4294], ["Ga", 0.3333, 1.0, 0.4294], ["Ga", 0.1667, 0.1667, 0.4294], ["Ga", 0.3333, 0.5, 0.4294], ["Ga", 0.5, 0.8333, 0.4294], ["Ga", 0.5, 0.3333, 0.4294], ["Ga", 0.6667, 0.6667, 0.4294], ["Ga", 0.8333, 1.0, 0.4294], ["Ga", 0.6667, 0.1667, 0.4294], ["Ga", 0.8333, 0.5, 0.4294], ["Ga", 0.0, 0.8333, 0.4294], ["Ga", 1.0, 0.3333, 0.4294], ["N", 0.0, 0.5, 0.4158], ["N", 0.1667, 0.8333, 0.4158], ["N", 0.0, 0.0, 0.4158], ["N", 0.1667, 0.3333, 0.4158], ["N", 0.3333, 0.6667, 0.4158], ["N", 0.3333, 0.1667, 0.4158], ["N", 0.5, 0.5, 0.4158], ["N", 0.6667, 0.8333, 0.4158], ["N", 0.5, 0.0, 0.4158], ["N", 0.6667, 0.3333, 0.4158], ["N", 0.8333, 0.6667, 0.4158], ["N", 0.8333, 0.1667, 0.4158], ["Ga", 0.0, 0.5, 0.3743], ["Ga", 0.1667, 0.8333, 0.3743], ["Ga", 0.0, 0.0, 0.3743], ["Ga", 0.1667, 0.3333, 0.3743], ["Ga", 0.3333, 0.6667, 0.3743], ["Ga", 0.3333, 0.1667, 0.3743], ["Ga", 0.5, 0.5, 0.3743], ["Ga", 0.6667, 0.8333, 0.3743], ["Ga", 0.5, 0.0, 0.3743], ["Ga", 0.6667, 0.3333, 0.3743], ["Ga", 0.8333, 0.6667, 0.3743], ["Ga", 0.8333, 0.1667, 0.3743], ["N", 0.1667, 0.6667, 0.3608], ["N", 0.3333, 1.0, 0.3608], ["N", 0.1667, 0.1667, 0.3608], ["N", 0.3333, 0.5, 0.3608], ["N", 0.5, 0.8333, 0.3608], ["N", 0.5, 0.3333, 0.3608], ["N", 0.6667, 0.6667, 0.3608], ["N", 0.8333, 1.0, 0.3608], ["N", 0.6667, 0.1667, 0.3608], ["N", 0.8333, 0.5, 0.3608], ["N", 0.0, 0.8333, 0.3608], ["N", 1.0, 0.3333, 0.3608], ["H", 0.3333, 1.0, 0.3392], ["H", 0.1667, 0.1667, 0.3392], ["H", 0.3333, 0.5, 0.3392], ["H", 0.5, 0.8333, 0.3392], ["H", 0.6667, 0.6667, 0.3392], ["H", 0.6667, 0.1667, 0.3392], ["H", 0.8333, 0.5, 0.3392], ["H", 0.0, 0.8333, 0.3392], ["H", 1.0, 0.3333, 0.3392], ["Ga", 0.994, 0.5004, 0.9986], ["Ga", 0.1654, 0.8321, 0.9993], ["Ga", 0.9975, 0.9996, 0.0001], ["Ga", 0.1655, 0.3345, 0.9994], ["Ga", 0.3355, 0.6677, 0.002], ["Ga", 0.328, 0.1642, 0.9983], ["Ga", 0.4978, 0.4938, 0.0006], ["Ga", 0.6603, 0.8304, 0.9997], ["Ga", 0.4959, 0.0001, 0.0002], ["Ga", 0.6629, 0.3304, 0.0068], ["Ga", 0.8245, 0.6637, 0.9971], ["Ga", 0.8283, 0.1633, 0.9996], ["N", 0.1651, 0.6667, 0.0135], ["N", 0.329, 0.0002, 0.0133], ["N", 0.1642, 0.1672, 0.0137], ["N", 0.3334, 0.4973, 0.014], ["N", 0.4986, 0.8355, 0.0147], ["N", 0.4941, 0.3257, 0.0146], ["N", 0.6623, 0.6641, 0.0129], ["N", 0.8294, 0.9968, 0.0132], ["N", 0.6669, 0.1662, 0.0145], ["N", 0.8284, 0.5012, 0.0134], ["N", 0.9944, 0.8287, 0.0118], ["N", 0.9957, 0.3321, 0.0128], ["Ga", 0.1667, 0.6673, 0.0547], ["Ga", 0.3326, 0.0003, 0.0546], ["Ga", 0.1666, 0.1672, 0.0547], ["Ga", 0.3329, 0.4992, 0.0551], ["Ga", 0.5001, 0.8337, 0.0553], ["Ga", 0.4973, 0.3318, 0.0559], ["Ga", 0.6666, 0.6668, 0.0545], ["Ga", 0.8329, 0.9995, 0.0547], ["Ga", 0.6671, 0.1651, 0.0559], ["Ga", 0.8348, 0.5022, 0.0553], ["Ga", 0.9993, 0.8326, 0.0541], ["Ga", 0.9997, 0.3332, 0.0543], ["N", 0.0, 0.5, 0.0686], ["N", 0.1667, 0.8333, 0.0686], ["N", 0.0, 0.0, 0.0686], ["N", 0.1667, 0.3333, 0.0686], ["N", 0.3333, 0.6667, 0.0686], ["N", 0.3333, 0.1667, 0.0686], ["N", 0.5, 0.5, 0.0686], ["N", 0.6667, 0.8333, 0.0686], ["N", 0.5, 0.0, 0.0686], ["N", 0.6667, 0.3333, 0.0686], ["N", 0.8333, 0.6667, 0.0686], ["N", 0.8333, 0.1667, 0.0686], ["Ga", 0.0, 0.5, 0.1101], ["Ga", 0.1667, 0.8333, 0.1101], ["Ga", 0.0, 0.0, 0.1101], ["Ga", 0.1667, 0.3333, 0.1101], ["Ga", 0.3333, 0.6667, 0.1101], ["Ga", 0.3333, 0.1667, 0.1101], ["Ga", 0.5, 0.5, 0.1101], ["Ga", 0.6667, 0.8333, 0.1101], ["Ga", 0.5, 0.0, 0.1101], ["Ga", 0.6667, 0.3333, 0.1101], ["Ga", 0.8333, 0.6667, 0.1101], ["Ga", 0.8333, 0.1667, 0.1101], ["N", 0.1667, 0.6667, 0.1236], ["N", 0.3333, 1.0, 0.1236], ["N", 0.1667, 0.1667, 0.1236], ["N", 0.3333, 0.5, 0.1236], ["N", 0.5, 0.8333, 0.1236], ["N", 0.5, 0.3333, 0.1236], ["N", 0.6667, 0.6667, 0.1236], ["N", 0.8333, 1.0, 0.1236], ["N", 0.6667, 0.1667, 0.1236], ["N", 0.8333, 0.5, 0.1236], ["N", 0.0, 0.8333, 0.1236], ["N", 1.0, 0.3333, 0.1236], ["Ga", 0.1667, 0.6667, 0.1651], ["Ga", 0.3333, 1.0, 0.1651], ["Ga", 0.1667, 0.1667, 0.1651], ["Ga", 0.3333, 0.5, 0.1651], ["Ga", 0.5, 0.8333, 0.1651], ["Ga", 0.5, 0.3333, 0.1651], ["Ga", 0.6667, 0.6667, 0.1651], ["Ga", 0.8333, 1.0, 0.1651], ["Ga", 0.6667, 0.1667, 0.1651], ["Ga", 0.8333, 0.5, 0.1651], ["Ga", 0.0, 0.8333, 0.1651], ["Ga", 1.0, 0.3333, 0.1651], ["N", 0.0, 0.5, 0.1786], ["N", 0.1667, 0.8333, 0.1786], ["N", 0.0, 0.0, 0.1786], ["N", 0.1667, 0.3333, 0.1786], ["N", 0.3333, 0.6667, 0.1786], ["N", 0.3333, 0.1667, 0.1786], ["N", 0.5, 0.5, 0.1786], ["N", 0.6667, 0.8333, 0.1786], ["N", 0.5, 0.0, 0.1786], ["N", 0.6667, 0.3333, 0.1786], ["N", 0.8333, 0.6667, 0.1786], ["N", 0.8333, 0.1667, 0.1786], ["Ga", 0.0, 0.5, 0.2201], ["Ga", 0.1667, 0.8333, 0.2201], ["Ga", 0.0, 0.0, 0.2201], ["Ga", 0.1667, 0.3333, 0.2201], ["Ga", 0.3333, 0.6667, 0.2201], ["Ga", 0.3333, 0.1667, 0.2201], ["Ga", 0.5, 0.5, 0.2201], ["Ga", 0.6667, 0.8333, 0.2201], ["Ga", 0.5, 0.0, 0.2201], ["Ga", 0.6667, 0.3333, 0.2201], ["Ga", 0.8333, 0.6667, 0.2201], ["Ga", 0.8333, 0.1667, 0.2201], ["N", 0.1667, 0.6667, 0.2337], ["N", 0.3333, 1.0, 0.2337], ["N", 0.1667, 0.1667, 0.2337], ["N", 0.3333, 0.5, 0.2337], ["N", 0.5, 0.8333, 0.2337], ["N", 0.5, 0.3333, 0.2337], ["N", 0.6667, 0.6667, 0.2337], ["N", 0.8333, 1.0, 0.2337], ["N", 0.6667, 0.1667, 0.2337], ["N", 0.8333, 0.5, 0.2337], ["N", 0.0, 0.8333, 0.2337], ["N", 1.0, 0.3333, 0.2337], ["H", 0.3333, 1.0, 0.2553], ["H", 0.1667, 0.1667, 0.2553], ["H", 0.3333, 0.5, 0.2553], ["H", 0.5, 0.8333, 0.2553], ["H", 0.6667, 0.6667, 0.2553], ["H", 0.6667, 0.1667, 0.2553], ["H", 0.8333, 0.5, 0.2553], ["H", 0.0, 0.8333, 0.2553], ["H", 1.0, 0.3333, 0.2553], ["O", 0.4355, 0.7191, 0.8657], ["O", 0.4679, 0.4184, 0.7975], ["O", 0.3853, 0.0978, 0.7076], ["O", 0.2566, 0.7678, 0.7369], ["Ga", 0.482, 0.7104, 0.9355], ["O", 0.427, 0.6387, 0.758], ["Ga", 0.722, 0.4894, 0.7308], ["N", 0.1623, 0.3428, 0.9581], ["O", 0.5743, 0.1985, 0.8895], ["O", 0.8893, 0.7141, 0.634], ["Ga", 0.2123, 0.7837, 0.9282], ["O", 0.97, 0.269, 0.7312], ["N", 0.1796, 0.7218, 0.8614], ["O", 0.69, 0.3768, 0.6315], ["Ga", 0.1607, 0.0097, 0.9427], ["Ga", 0.9954, 0.4119, 0.7082], ["Ga", 0.1397, 0.6636, 0.8228], ["O", 0.3952, 0.1008, 0.7922], ["Ga", 0.3297, 0.3487, 0.9406], ["O", 0.3682, 0.6923, 0.6345], ["O", 0.3357, 0.6531, 0.9633], ["O", 0.0111, 0.0203, 0.9607], ["Ga", 0.36, 0.235, 0.8088], ["O", 0.1551, 0.954, 0.8445], ["N", 0.4706, 0.5483, 0.9177], ["Ga", 0.5207, 0.6703, 0.6493], ["O", 0.45, 0.9984, 0.8479], ["Ga", 0.387, 0.536, 0.8814], ["O", 0.9905, 0.1536, 0.909], ["O", 0.7064, 0.2672, 0.7873], ["O", 0.649, 0.1209, 0.7417], ["N", 0.9383, 0.3861, 0.8896], ["Ga", 0.903, 0.5741, 0.9359], ["O", 0.7483, 0.5569, 0.6865], ["O", 0.5728, 0.3119, 0.7282], ["O", 0.4411, 0.2261, 0.8428], ["O", 0.0812, 0.1562, 0.8624], ["Si", 0.767, 0.8073, 0.8072], ["O", 0.676, 0.8799, 0.7279], ["O", 0.9785, 0.0219, 0.6324], ["O", 0.4993, 0.4422, 0.9632], ["Ga", 0.1052, 0.5585, 0.8841], ["Ga", 0.7032, 0.9872, 0.7614], ["O", 0.817, 0.1342, 0.9596], ["O", 0.5891, 0.9955, 0.6884], ["Ga", 0.9921, 0.173, 0.9466], ["O", 0.2283, 0.6291, 0.9168], ["O", 0.4303, 0.3348, 0.6827], ["O", 0.3044, 0.1706, 0.9592], ["O", 0.4219, 0.4795, 0.8472], ["Ga", 0.378, 0.8467, 0.8758], ["Si", 0.4169, 0.2542, 0.7147], ["Ga", 0.0852, 0.8203, 0.8758], ["O", 0.9954, 0.3192, 0.8297], ["O", 0.5177, 0.9209, 0.7788], ["O", 0.6358, 0.826, 0.961], ["O", 0.9739, 0.4237, 0.7837], ["Ga", 0.2987, 0.9664, 0.8207], ["Ga", 0.9867, 0.1937, 0.654], ["O", 0.8335, 0.1805, 0.6315], ["O", 0.1653, 0.3163, 0.6351], ["O", 0.8557, 0.6808, 0.7327], ["O", 0.6653, 0.2751, 0.6784], ["Si", 0.6606, 0.9056, 0.6938], ["Ga", 0.9854, 0.0177, 0.7028], ["Ga", 0.6168, 0.7119, 0.7478], ["Ga", 0.0524, 0.0369, 0.8306], ["Ga", 0.5473, 0.1075, 0.7752], ["O", 0.224, 0.8137, 0.7983], ["O", 0.1753, 0.8636, 0.9597], ["Ga", 0.3361, 0.7465, 0.7699], ["O", 0.5111, 0.5086, 0.6365], ["O", 0.3371, 0.1727, 0.6335], ["O", 0.7372, 0.8403, 0.7751], ["O", 0.8233, 0.9889, 0.6808], ["O", 0.3077, 0.9172, 0.9025], ["Ga", 0.8553, 0.8583, 0.6502], ["O", 0.5741, 0.7425, 0.6839], ["O", 0.8494, 0.7177, 0.8066], ["N", 0.263, 0.6058, 0.8064], ["O", 0.9289, 0.8398, 0.6854], ["O", 0.1019, 0.9867, 0.9046], ["Ga", 0.1564, 0.5082, 0.9477], ["Ga", 0.0205, 0.2967, 0.8674], ["Ga", 0.1236, 0.4161, 0.7986], ["O", 0.3228, 0.2906, 0.7348], ["O", 0.0189, 0.0319, 0.7393], ["O", 0.7939, 0.6336, 0.9579], ["Ga", 0.8434, 0.2907, 0.7569], ["O", 0.8637, 0.1344, 0.7753], ["Ga", 0.3851, 0.4467, 0.7578], ["N", 0.9997, 0.5159, 0.9595], ["O", 0.9025, 0.7216, 0.8625], ["O", 0.6847, 0.8113, 0.6318], ["O", 0.1926, 0.3502, 0.7716], ["Ga", 0.6285, 0.5339, 0.9331], ["O", 0.3138, 0.7958, 0.6805], ["O", 0.2676, 0.2574, 0.9065], ["O", 0.6815, 0.5049, 0.8376], ["O", 0.9414, 0.3132, 0.675], ["O", 0.1743, 0.1532, 0.8051], ["O", 0.9353, 0.5494, 0.8271], ["N", 0.0398, 0.6759, 0.6906], ["Si", 0.5412, 0.1729, 0.8556], ["Si", 0.3418, 0.8226, 0.6474], ["Ga", 0.6083, 0.4026, 0.6643], ["O", 0.866, 0.9478, 0.8247], ["Ga", 0.8449, 0.3476, 0.8154], ["O", 0.9732, 0.4977, 0.6334], ["Ga", 0.7553, 0.3413, 0.8878], ["O", 0.7088, 0.2623, 0.8456], ["O", 0.1961, 0.4516, 0.8768], ["O", 0.853, 0.4225, 0.7297], ["Ga", 0.5717, 0.134, 0.7055], ["Si", 0.2, 0.7011, 0.7057], ["O", 0.1773, 0.5449, 0.7055], ["O", 0.7359, 0.4679, 0.9151], ["Si", 0.5521, 0.5203, 0.8253], ["O", 0.5366, 0.8725, 0.915], ["Ga", 0.4265, 0.6653, 0.8277], ["Ga", 0.6344, 0.9884, 0.9446], ["Si", 0.8465, 0.629, 0.8344], ["Ga", 0.2681, 0.2489, 0.657], ["N", 0.6034, 0.6908, 0.8194], ["Ga", 0.807, 0.3151, 0.6516], ["O", 0.4636, 0.9629, 0.6336], ["O", 0.5838, 0.537, 0.7451], ["Si", 0.1178, 0.1378, 0.895], ["O", 0.0327, 0.708, 0.912], ["O", 0.1905, 0.7959, 0.633], ["Ga", 0.0177, 0.6639, 0.6508], ["O", 0.1071, 0.164, 0.6797], ["Ga", 0.0407, 0.1883, 0.7555], ["Si", 0.8983, 0.6899, 0.7001], ["O", 0.5183, 0.0307, 0.963]]}, "definitions": "The barrier for holes is the channel's valence edge less the insulator's, and that for electrons is the insulator's conduction edge less the channel's. By our own rule, the glass's valence edge passes over one filled level for every 20 anions, which in oxides usually puts it 0.2 to 0.7 eV under the highest, and with nitrogen can put it further. Its conduction edge passes over up to as many empty levels that are spread over fewer than ten atoms.", "run_times": ["r²SCAN and HSE06 on the channel's crystal (4 atoms): 11 s on 16 vCPUs (Intel Xeon).", "melt, quench and vibrations of the glass with PET-MAD, 6 runs (126 atoms): 2,310 to 6,948 s each on 4 vCPUs (AMD EPYC).", "r²SCAN relaxation of the glass in the DFT code, 6 runs (126 atoms): 260 to 411 s each on 16 vCPUs (Intel Xeon).", "levels of the glass in the DFT code, once with HSE06 and twice with dielectric-dependent PBE0, 6 runs (126 atoms): 639 to 1,216 s each on 16 vCPUs (Intel Xeon).", "melt and quench of the insulator on the channel with PET-MAD, 10 runs (303 atoms): 795 to 1,922 s each on 16 vCPUs (AMD EPYC, Intel Xeon).", "r²SCAN relaxation of the stack in the DFT code, 10 runs (393 atoms): 368 to 1,239 s each on 16 vCPUs (Intel Xeon)."]}